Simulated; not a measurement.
{"formula": "BiTa7O19", "space_group": "P-6c2", "property": "elastic stiffness", "method": {"name": "r²SCAN, from the stresses under strains of about 1% with the atoms relaxed, at 0 K", "program": "dft", "known_error": "In our tests of r²SCAN on semiconductors and insulators without moments, the bulk modulus was typically 6% from the measured one (167 crystals), and the shear modulus 4%, mostly too high (57)."}, "notes": ["The constants are the independent ones, in Voigt's notation, with x along a and y in the plane of a and b.", "The first three moduli are a polycrystal's, as Hill's means of Reuss's and Voigt's bounds, and they give the sound speeds and the Debye temperature. The hydrostatic bulk modulus is a single crystal's, in the limit of zero pressure. The minimum conductivity is Cahill's estimate of what vibrations alone would carry in the same solid fully disordered, at high temperature, and isn't the crystal's.", "An elastically stable crystal can still have unstable vibrations.", "The values leave out spin–orbit coupling.", "The remaining notes are on the crystal's structure and ground state.", "With spin–orbit coupling a gap in r²SCAN is usually too narrow, so it needn't be nearer the real one than the gap without."], "caution": "Some of these results are doubtful; see the notes after them.", "structure": {"cell": {"a": 6.226, "c": 20.055}, "sites": [["Bi", "2a", 0, 0, 0], ["Ta", "2c", "1/3", "2/3", 0], ["Ta", "12l", 0.0265, 0.3341, 0.1564], ["O", "4g", 0, 0, 0.134], ["O", "4h", "1/3", "2/3", 0.1669], ["O", "6k", 0.0436, 0.2921, 0.25], ["O", "12l", 0.099, 0.3832, 0.0571], ["O", "12l", 0.4209, 0.0875, 0.6537]], "relaxed_in": "r²SCAN", "starting_structure": "a measured one from the Crystallography Open Database"}, "values": {"bulk_modulus_GPa": 200, "shear_modulus_GPa": 35.6, "young_modulus_GPa": 101, "poisson_ratio": 0.42, "elastically_stable": true, "elastic_constants_GPa": {"C11": 256, "C12": 248, "C13": 100, "C33": 392, "C44": 76.4}, "density_g_per_cm3": 8.78, "hydrostatic_bulk_modulus_GPa": 200, "bulk_modulus_bounds_GPa": [200, 200], "shear_modulus_bounds_GPa": [9.5, 61.7], "universal_anisotropy_index": 28, "bulk_over_shear_modulus": 5.63, "young_moduli_along_x_y_z_GPa": [15.9, 15.9, 352], "linear_compressibilities_along_x_y_z_per_TPa": [1.64, 1.64, 1.71], "longitudinal_sound_speed_km_per_s": 5.31, "transverse_sound_speed_km_per_s": 2.01, "mean_sound_speed_km_per_s": 2.28, "debye_temperature_K": 293, "minimum_lattice_thermal_conductivity_W_per_m_K": 0.97}, "ground_state": {"method": "r²SCAN", "program": "dft", "energy_above_hull_meV_per_atom": 0, "magnetic_order": "none"}, "notes_on_the_results": {"notes": ["The crystal is so anisotropic that its polycrystal's shear modulus, and what follows from that, is only a rough guide.", "The remaining notes are on the crystal's structure and ground state.", "The ground state's band edges weren't searched for again with spin–orbit coupling, so its gap with that may be too wide.", "Without spin–orbit coupling, a wide gap in r²SCAN of an oxide of Bi is typically within about 10% of the measured edge of absorption."]}, "run_times": {"this_property": ["r²SCAN relaxation in a fixed cell for the elastic constants, 5 runs (54 atoms, 50 k-points): from 78 s (2 steps) to 5.2 min (11 steps) on 16 vCPUs, summing to 15 min."]}}